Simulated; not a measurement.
{"series": "on amorphous Si₃N₄ with 4.3 NH₂ and 4.3 NH per nm²: HfL₄ binds at N–H and loses L as HL", "what_changes": "the ligand L", "about": "These values are gathered from the members' own records, and the series may have further members that aren't given here. A pair of members is compared in the methods that have both. The methods disagree on it if two put it in opposite orders, each by more than any stated margin, and it's otherwise too close to tell if one is within that margin. Signs are counted likewise. A percentage is null where the mean size is within the margin. Agreement between methods doesn't show that they're right.", "quantities": [{"quantity": "the adsorption energy, in eV", "methods_and_checks": ["Plane-wave PAW DFT on slabs in the DFT code, with no zero-point terms. A learned potential proposed the structures, r²SCAN+rVV10 converged them, and any other method is a single point on those. This sort of step missed our check against measurements. Against 4 measured apparent activation energies, of silanes with silica's OH and of water with Al–CH₃, with zero-point terms added, r²SCAN+rVV10 was off by 0.27 eV on average (31% of their mean size), and too low in 2. On the same structures the error was 0.26 eV (30%) in HSE06-D3(BJ), 0.28 eV (33%) in rev-vdW-DF2, 0.48 eV (56%) in RPBE. Of 5 differences over 0.3 eV between those cases, r²SCAN+rVV10 had the right sign in 3, and was off by 0.45 eV (55%) on average. One reference was measured in supercritical CO₂, and one is our slope through two measured rates. No barrier of a metal precursor, or on a nitride, was checked. As a rough test of energies, one molecule's ligand exchanges in r²SCAN+rVV10 released this share of a whole cycle's measured heat, which includes the film's condensation: 72% for Al₂O₃. RPBE has no dispersion term, so can put a state that dispersion binds, as it does a large adsorbed molecule, far too high. The methods' agreement is therefore also counted without it."], "members": [{"member": "Cl", "note": "Its own record lists a doubt. It lies at whichever site of one amorphous patch its own search chose, so a difference from another member can be that of their sites.", "r²SCAN+rVV10": -2.07, "HSE06-D3(BJ)": -2.35, "rev-vdW-DF2": -1.84, "RPBE": -0.34, "ωB97M-V": -2.29}, {"member": "NMe₂", "note": "Its own record lists a doubt. Its largest rise ends at a product far above its lowest. It lies at whichever site of one amorphous patch its own search chose, so a difference from another member can be that of their sites.", "r²SCAN+rVV10": -1.16, "HSE06-D3(BJ)": -1.25, "rev-vdW-DF2": -0.94, "RPBE": 1.04, "ωB97M-V": -1.27}], "agreement": {"margin": 0.03, "all methods but RPBE": {"on_each_member's_sign": {"agree": 2, "disagree": 0}, "on_each_pair's_order": {"agree": 1, "disagree": 0}}, "all methods": {"on_each_member's_sign": {"agree": 1, "disagree": 1}, "on_each_pair's_order": {"agree": 1, "disagree": 0}}, "HSE06-D3(BJ) against r²SCAN+rVV10": {"on_each_member's_sign": {"agree": 2, "disagree": 0}, "on_each_pair's_order": {"agree": 1, "disagree": 0}, "mean_difference": -0.185, "mean_absolute_difference_as_percent_of_the_mean_size": 11.5, "mean_absolute_difference_in_changes_between_members_as_percent_of_their_mean_size": 20.9}, "rev-vdW-DF2 against r²SCAN+rVV10": {"on_each_member's_sign": {"agree": 2, "disagree": 0}, "on_each_pair's_order": {"agree": 1, "disagree": 0}, "mean_difference": 0.225, "mean_absolute_difference_as_percent_of_the_mean_size": 13.9, "mean_absolute_difference_in_changes_between_members_as_percent_of_their_mean_size": 1.1}, "ωB97M-V against r²SCAN+rVV10": {"on_each_member's_sign": {"agree": 2, "disagree": 0}, "on_each_pair's_order": {"agree": 1, "disagree": 0}, "mean_difference": -0.165, "mean_absolute_difference_as_percent_of_the_mean_size": 10.2, "mean_absolute_difference_in_changes_between_members_as_percent_of_their_mean_size": 12.1}, "RPBE against r²SCAN+rVV10": {"on_each_member's_sign": {"agree": 1, "disagree": 1}, "on_each_pair's_order": {"agree": 1, "disagree": 0}, "mean_difference": 1.96, "mean_absolute_difference_as_percent_of_the_mean_size": 121.7, "mean_absolute_difference_in_changes_between_members_as_percent_of_their_mean_size": 51.6}}}, {"quantity": "the reaction energy, in eV"}]}